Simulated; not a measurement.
{"fragment": "AlH2Cl", "formula": "AlH2Cl", "face": "Al₃Sc(111)", "about": "Part of a network of reactions for the thermal atomic layer deposition of Al3Sc on itself. The slab was cut from the crystal at rev-vdW-DF2's lattice (a = 4.094 Å), and is 7.3 Å thick, with its lowest 50% of atoms held and Al and Sc outermost. In rev-vdW-DF2 it had the lowest surface energy of 9 endings of 5 low-index faces that aren't polar, each in its smallest cell, at chemical potentials midway between those of the film's equilibria with its two neighbouring solids. In rev-vdW-DF2's tests of this slab with Cl, CO and an adatom, a finer k-mesh than the energies' moved an energy of adsorption by up to 0.03 eV (2.3%), a wider cell (where the site was the same) by 0.04 eV (2.8%), and more held layers by 0.11 eV (7.6%), where the percentages are of those energies' mean size.", "method": "Plane-wave PAW DFT. rev-vdW-DF2 made the structures and vibrations, from starts that learned potentials proposed, and r²SCAN+rVV10, optB88-vdW and RPBE are single points on those structures. optB88-vdW is close kin to rev-vdW-DF2, so their agreement shows little, and RPBE has no dispersion, so it binds large fragments too weakly. A star marks what is adsorbed. Each fragment is alone in its cell on a clean face, where a film that grows is crowded and rough. Energies are electronic, with no zero-point energy unless they say so. The slab is Al48Sc16, with its lowest 32 atoms held, in a cell of 1.16 nm² by 25 Å, with a dipole correction. Its k-mesh is 2×2 shifted for structures and 3×3 shifted for energies, which are extrapolated from a Gaussian smearing of 0.2 eV. Each energy had a search for lower electronic states. rev-vdW-DF2's also tested for a magnet, and the other methods have spin only where it found one. Free molecules and solids were relaxed in rev-vdW-DF2 too, in cells and meshes of their own, and each method has one cutoff for them and the slab. Atoms count as bonded within 1.22 times the sum of their covalent radii plus 0.1 Å, and hollows of different stacking aren't told apart. Wavenumbers are with the slab held still, so by the reduced mass the stretch of a bond to one of its atoms is too low, by up to about half where that atom is much the lighter.", "search": "The learned potential PET-MAD relaxed 40 starts, which were made by docking it at random sites. It then tried 16 changes to the lowest. Another learned potential relaxed 96 more starts. DFT relaxed 6 of the proposed structures.", "known_errors": ["Against 9 binding energies of H, O and small molecules on Ru, Rh and Ir, derived from measurements, the mean absolute error was 0.33 eV (29% of the mean size) in rev-vdW-DF2, 0.49 (43%) in r²SCAN+rVV10, 0.33 (29%) in optB88-vdW and 0.29 (25%) in RPBE. In rev-vdW-DF2, all of them were too strong. RPBE's error is mostly that of NH₃ and two alkanes, which it binds too weakly or not at all. In rev-vdW-DF2, 7 differences between them of over 0.2 eV (0.61 on average) were 25% off, and 100% had the right sign. So rev-vdW-DF2 missed our pass mark (0.2 eV and 25%, with differences under 50% off and 85% right in sign). Trends between faces are barely tested. No measured case had a halogen, a precursor or a large ligand, or was on Mo or a compound.", "In all 26 whole reactions that were checked against tabulated enthalpies (of metal halides, carbonyls and RuO₄), all four methods put the way from the gaseous precursor to the film too far uphill, by a mean 1.6 to 1.9 eV a molecule (47% to 57% of the mean size). Their spread doesn't show this error, and how it's shared among the steps is unknown.", "A random 75 early fragments were searched again, about three times as hard and from another seed. In rev-vdW-DF2 that found a state over 0.1 eV lower (3% of a mean formation energy) in 6 of them, by at most 0.8 eV. The larger ones among them had had about 50 to 65 starts on PET-MAD, where later ones have 112."], "first_starts_that_became_something_else_on_PET-MAD": {"AlHCl* + H*": 7, "AlH2* + Cl*": 2, "AlH* + Cl* + H*": 1}, "adsorption_energy_eV": {"reaction": "AlH2Cl(g) → AlH2Cl*", "rev-vdW-DF2": -1.72, "r²SCAN+rVV10": -1.9, "optB88-vdW": -1.71, "RPBE": -1.22, "range": "0.68 eV, 42% of their mean size (0.19 eV without RPBE)", "signs": "agree"}, "formation_energy_eV": {"reaction": "Al(solid) + HCl(g) + 0.5 H2(g) → AlH2Cl*", "rev-vdW-DF2": -1.9, "r²SCAN+rVV10": -1.99, "optB88-vdW": -2.1, "RPBE": -1.43, "range": "0.67 eV, 36% of their mean size (0.20 eV without RPBE)", "signs": "agree"}, "desorption": {"about": "Whole, by detailed balance with an ideal gas, assuming that every collision sticks with no barrier, on 15 sites a nm². It may react sooner. The adsorbate's atoms vibrate harmonically on a rigid slab, with imaginary modes and those under 50 cm⁻¹ raised to that, which understates the entropy of what is loosely bound.", "°C": [200, 300, 400], "rev-vdW-DF2_zero_point_change_on_adsorbing_eV": 0.05, "free_energy_of_adsorption_at_10_Pa_eV": {"rev-vdW-DF2": [-0.46, -0.2, 0.05], "r²SCAN+rVV10": [-0.63, -0.38, -0.13], "optB88-vdW": [-0.44, -0.19, 0.06], "RPBE": [0.04, 0.29, 0.54]}, "log10_rate_constant_per_s": {"rev-vdW-DF2": [-0.8, 2.2, 4.3], "r²SCAN+rVV10": [-2.8, 0.6, 2.9], "optB88-vdW": [-0.7, 2.3, 4.4], "RPBE": [4.5, 6.6, 8.0], "range": [7.3, 6.0, 5.1], "range_without_RPBE": [2.1, 1.7, 1.5]}}, "in_rev-vdW-DF2": {"bonded": "Al to 2 Al and 1 Sc; H to 1 Al; H to 1 Sc", "bonds_to_the_slab_Å": {"Al1–Al(s)": [2.66, 2.78], "Al1–Sc(s)": [2.81], "H3–Al(s)": [1.81], "H4–Sc(s)": [2.05]}, "own_bonds_Å": {"Al1–Cl2": 2.12, "Al1–H3": 1.74, "Al1–H4": 1.67}, "bader_charge_e": -0.71, "bader_charges_e": {"Al1": 1.68, "Cl2": -0.81, "H3": -0.83, "H4": -0.74}, "work_function_eV": {"clean": 4.43, "with_it": 4.95}, "d_band_centre_of_the_bonded_atoms_when_clean_eV": 1.95, "largest_move_of_a_slab_atom_Å": 0.11, "wavenumbers_cm-1": "44 48 125 179 192 440 516 540 1028 1111 1219 1516", "poses_and_their_eV_above_it_on_the_structures_mesh": [["Al to 2 Al and 1 Sc; Cl to 1 Al; H to 1 Sc", -0.01], ["Al to 2 Al and 1 Sc; H to 1 Al; H to 1 Sc", 0.0], ["Al to 2 Al and 1 Sc; Cl to 1 Sc; H to 1 Al", 0.0]], "structure_Å": "Al1 0.00 0.00 2.08; Cl2 0.84 -0.46 3.97; H3 -1.41 -1.01 1.87; H4 -0.45 1.59 1.87; Sc(s) -0.22 1.67 -0.17; Al(s) -1.76 -0.86 0.10; Al(s) 1.29 -0.82 -0.10"}, "doubts": ["Some of these results are doubtful; see the notes after them."], "notes_on_the_results": {"doubts": ["In DFT 2 of its 6 starts didn't stay whole, and the lowest of those became AlHCl* + H*, so this minimum may be a high and short-lived one, whose energy is no guide to how strongly the face binds it."]}, "run_times": ["a search for a fragment's poses with the learned potential PET-MAD (68 atoms): 202 s on 16 vCPUs (AMD EPYC).", "relaxations with a learned potential, and not DFT (68 atoms): 14 s on one shared H100.", "rev-vdW-DF2 relaxation of a slab, 7 runs (64 to 68 atoms): 17 to 155 s each on 16 vCPUs (AMD EPYC).", "rev-vdW-DF2 single point on a slab, with a search for lower electronic states, 4 runs (64 to 68 atoms): 14 to 174 s each on 16 vCPUs (AMD EPYC).", "r²SCAN+rVV10 single point on a slab, with a search for lower electronic states, 2 runs (64 to 68 atoms): 59 to 106 s each on 16 vCPUs (AMD EPYC).", "optB88-vdW single point on a slab, with a search for lower electronic states, 2 runs (64 to 68 atoms): 23 to 36 s each on 16 vCPUs (AMD EPYC).", "RPBE single point on a slab, with a search for lower electronic states, 2 runs (64 to 68 atoms): 12 to 29 s each on 16 vCPUs (AMD EPYC).", "rev-vdW-DF2 force constants of an adsorbate by finite differences in the DFT code (68 atoms): 249 s on 16 vCPUs (AMD EPYC)."]}